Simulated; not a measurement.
{"formula": "EuPd3", "space_group": "Pm-3m", "property": "altermagnetism and spin splitting", "method": {"name": "r²SCAN", "program": "dft", "known_error": "Its classing of a given order agreed with a second analysis for all 137 antiferromagnets in our tests, so it is as sure as the calculated order and structure."}, "notes": ["The remaining notes are on the crystal's structure and ground state.", "A real form can lie above another if it is made at high pressure or temperature. DFT can also misrank two forms, as r²SCAN puts rutile above anatase, and hcp Co above bcc.", "r²SCAN puts Eu's filled 4f levels too high, which narrows the gap of a compound of divalent Eu or closes it, and its volume can be 5% too small. It also binds trivalent Eu too weakly, by about 0.6 eV for each Eu atom beyond its usual error, in our test against measurement.", "r²SCAN can choose the wrong magnetic order in a metal."], "values": {"is_altermagnet": false, "largest_spin_moment_within_a_sphere_μB": 6.49}, "structure": {"cell": {"a": 4.153}, "sites": [["Eu", "1a", 0, 0, 0], ["Pd", "3c", 0, 0.5, 0.5]], "relaxed_in": "r²SCAN", "starting_structure": "a calculated one from the Materials Project"}, "ground_state": {"method": "r²SCAN", "program": "dft", "energy_above_hull_meV_per_atom": 42, "magnetic_order": "antiferromagnetic"}, "notes_on_the_results": {"notes": ["In the calculated order, spins are opposed in 1/3 of the Eu–Eu pairs at 4.15 Å and in 2/3 at 5.87 Å. The real crystal's pattern can be another.", "It isn't an altermagnet, since a translation takes one spin's atoms to the other's, which makes the two spins' bands the same at every k-point. None of the orders that were searched is one.", "The remaining notes are on the crystal's structure and ground state.", "The crystal lies 42 meV per atom above another structure of this formula, one built by analogy with a form of PrNi₃, in space group R-3m."]}}